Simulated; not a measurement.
{"formula": "La3YSb2", "space_group": "Ibam", "property": "electric field gradients and quadrupole couplings", "method": {"name": "r²SCAN+rVV10", "program": "dft", "known_error": "In our tests on 74 crystals, none a known magnet or with a U, 83 quadrupole couplings lay typically 10% from the measured ones, but small ones can be far off, and in four salts with nearly degenerate d orbitals Fe's Mössbauer splittings were mostly 1.6 to 3 times too large."}, "notes": ["The gradients are for atoms at rest. Vzz is the tensor's principal value of largest size. A coupling is the size of eQVzz/h, for the isotope's tabulated quadrupole moment Q (Stone, IAEA, INDC(NDS)-0833, 2021). A site's number counts its element's sites in the structure's order.", "Spin–orbit coupling is left out, which can move the gradients at and beside Sb. In our tests it moved some heavy elements' by next to nothing, and Bi's in Bi₂Se₃ by over half.", "The gradients are those of the magnetic state, whose order, uneven filling of the orbitals or slight distortion can give a site a gradient or an asymmetry that the structure's symmetry forbids. Where it makes a site's atoms differ, the largest is given. An NQR line leaves out the hyperfine field of that order, which would split it."], "caution": "Some of these results are doubtful; see the notes after them.", "values": {"sites": {"La1": {"Vzz_1e21_V_per_m2": -17.2, "asymmetry": 0.48, "isotope": "139La", "quadrupole_coupling_size_MHz": 85.5, "highest_NQR_line_MHz": 17.9}, "La2": {"Vzz_1e21_V_per_m2": -3.34, "asymmetry": 0.44, "isotope": "139La", "quadrupole_coupling_size_MHz": 16.6, "highest_NQR_line_MHz": 3.49}, "Y": {"Vzz_1e21_V_per_m2": -3.3, "asymmetry": 0.57}, "Sb": {"Vzz_1e21_V_per_m2": 3.77, "asymmetry": 0.13, "Vzz_axis": "at 29° to its shortest bond (to Y)", "isotope": "121Sb", "quadrupole_coupling_size_MHz": 49.5, "highest_NQR_line_MHz": 14.8}}}, "structure": {"cell": {"a": 6.55, "b": 18.087, "c": 6.486}, "sites": [["La", "4a", 0, 0, 0.25], ["La", "8j", 0.2483, 0.1798, 0], ["Y", "4b", 0.5, 0, 0.25], ["Sb", "8j", 0.241, 0.3668, 0]], "relaxed_in": "r²SCAN+rVV10", "starting_structure": "a calculated one from the Alexandria database"}, "ground_state": {"method": "r²SCAN+rVV10", "program": "dft", "energy_above_hull_meV_per_atom": 30, "magnetic_order": "ferromagnetic", "kind_of_order_is_decided_in_this_method": false}, "notes_on_the_results": {"notes": ["Among the atoms of Sb, Vzz lies along 2 different directions.", "By Löwdin's projections, Sb's p orbital along the axis of Vzz holds 1.27 electrons, and the two across it 1.27 each on average. These counts move charge from anions to cations, so they compare only between sites with like neighbours, and to about 0.03 electron. In our tests an imbalance of under 0.2 electron followed the gradient poorly.", "At La1, La2 and Y, a coarser mesh of k-points may change the gradient by up to a quarter, or by 0.04 × 10²¹ V/m² where it is small.", "The remaining notes are on the crystal's structure and ground state.", "The magnetic order is undecided, since the lowest states are too close to rank with confidence. DFT often gives a metal weak moments that the real one lacks, so this one's may not be real."]}, "run_times": {"this_property": ["r²SCAN+rVV10 single point with electric field gradients, 2 runs (12 atoms, spin-polarised): 87 s (240 k-points) and 2.7 min (480 k-points) on 16 vCPUs (Intel Xeon).", "r²SCAN+rVV10 single point (12 atoms, 240 k-points, spin-polarised): 95 s on 16 vCPUs (Intel Xeon).", "Together these used 91 vCPU-minutes."]}}